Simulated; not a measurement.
{"fragment": "Ti(N(CH3)2)2Cl2", "formula": "TiC4H12N2Cl2", "covered_by": "CH3*, 10 in the cell, or 7.3 a nm²", "face": "γ-TiAl(110)", "about": "Part of a network of reactions for the thermal atomic layer deposition of TiAl on itself. The slab was cut from the crystal at rev-vdW-DF2's lattice (a = 2.808, c = 4.064 Å), and is 8.4 Å thick, with its lowest 57% of atoms held and Al outermost. Its indices are those of the usual four-atom cell, whose a is √2 times that one. In rev-vdW-DF2 it had the lowest surface energy, by only 1 to 3%, of 8 endings of 5 low-index faces that aren't polar, each in its smallest cell, at chemical potentials midway between those of the film's equilibria with its two neighbouring solids. In rev-vdW-DF2's tests of this slab with Cl, CO and an adatom, a finer k-mesh than the energies' moved an energy of adsorption by up to 0.02 eV (1.3%), a wider cell (where the site was the same) by 0.02 eV (1.4%), and more held layers by 0.09 eV (6.0%), where the percentages are of those energies' mean size. The film is taken to be this form of the crystal, though it may grow in another, or be amorphous. The clean slab has no moment in rev-vdW-DF2, but r²SCAN+rVV10 has a magnetic state that is 5 meV an atom lower, which isn't used.", "method": "Plane-wave PAW DFT in our DFT code. rev-vdW-DF2 made the structures and vibrations, from starts that learned potentials proposed, and r²SCAN+rVV10, optB88-vdW and RPBE are single points on those structures. optB88-vdW is close kin to rev-vdW-DF2, so their agreement shows little. RPBE has no dispersion, so it binds large fragments too weakly, to the slab and to each other. A star marks what is adsorbed. Energies are electronic, with no zero-point energy unless they say so. PET-MAD ran with D3 dispersion. The slab is Al48Ti36, with its lowest 48 atoms held, in a cell of 1.37 nm² by 30 Å, with a dipole correction. Its k-mesh is 2×2 shifted for structures and 3×3 for energies, which are extrapolated from a Gaussian smearing of 0.2 eV. Each energy had a search for lower electronic states. rev-vdW-DF2's also tested for a magnet, and the other methods have spin only where it found one. In a bond or a structure the slab's atoms are marked (s) and the layer's (l), and z is from the slab's highest atom under the layer alone. Atoms count as bonded within 1.22 times the sum of their covalent radii plus 0.1 Å, and hollows of different stacking aren't told apart. Wavenumbers are with the slab held still, so by the reduced mass the stretch of a bond to one of its atoms is too low, by up to about half where that atom is much the lighter. The layer is held still too, so the stretch of a heavy atom's bond to one of its light atoms can be several times too low. The layer's copies are spectators, and whatever the equation names is added to them. Every structure has that same count, which stay whole on the slab but are arranged anew, and its energy is taken against the layer alone, as its own search arranged it, which needn't be the lowest way. What is added can squeeze the spectators into the rest of a small cell, which can cost more than on a wide face at this coverage. Only a metal atom that is added, bare or in a complex, may bond to spectators, and not if one of its ligands is their like. Any other bond to one counts as another species, and so as another step. Whether such a layer would form, or last at a process's temperature, isn't tested here.", "the_layer_alone_in_rev-vdW-DF2": {"copies_by_their_bonds": {"C to 1 Al": 8, "C to 1 Al and 2 Ti; H to 1 Ti (×2)": 2}, "it_rebuilds_the_face": "It moves atoms of the slab by up to about 1.2 Å."}, "known_errors": ["Against 9 binding energies of H, O and small molecules on Ru, Rh and Ir, derived from measurements, the mean absolute error was 0.33 eV (29% of the mean size) in rev-vdW-DF2, 0.49 (43%) in r²SCAN+rVV10, 0.33 (29%) in optB88-vdW and 0.29 (25%) in RPBE. In rev-vdW-DF2, all of them were too strong. RPBE's error is mostly that of NH₃ and two alkanes, which it binds too weakly or not at all. In rev-vdW-DF2, 7 differences between them of over 0.2 eV (0.61 on average) were 25% off, and 100% had the right sign. So rev-vdW-DF2 missed our pass mark (0.2 eV and 25%, with differences under 50% off and 85% right in sign). Trends between faces are barely tested. No measured case had a halogen, a precursor or a large ligand, or was on Mo or a compound.", "In all 26 whole reactions that were checked against tabulated enthalpies (of metal halides, carbonyls and RuO₄), all four methods put the way from the gaseous precursor to the film too far uphill, by a mean 1.6 to 1.9 eV a molecule (47% to 57% of the mean size). Their spread doesn't show this error, and how it's shared among the steps is unknown.", "That check is of clean faces. Among spectators only two values were checked, water's binding among O on Ru and CO's barrier to burning among O on Rh (with 0.44 of a layer, against the measured 0.5), and the mean absolute error was 0.18 eV (20% of the mean size) in rev-vdW-DF2, 0.33 (37%) in r²SCAN+rVV10, 0.18 (21%) in optB88-vdW and 0.27 (30%) in RPBE. These are too few for a pass.", "A lower arrangement may exist. A fragment that is no step's reactant has seldom had such a start.", "Of 161 random states and tops on covered faces, a search twice as long from another seed found one lower by over 0.1 eV for 29 (18%), by 1.12 eV at most, and only a higher one for 25. It found one for 1 of the 2 that had none.", "In 14 random cases with no spin in the narrower cells, VASP's r²SCAN+rVV10 gave the saddles' heights over their two ends within 0.008 eV of this program's on average (1.0% of their mean size), and 0.04 eV at worst."], "search": "The learned potential PET-MAD relaxed 112 starts, and then 96 changes to the lowest. The starts brought the free molecule down onto the layer or into a hole in it, or took its poses from the clean face, so a lower form may lie behind a barrier. Some were set aside, as one of the slab's atoms left its site (9 starts); it broke up (1 start); a spectator rose out of contact with the slab (1 start). Another learned potential relaxed the lowest again. DFT relaxed 6 of the proposed structures.", "reaction": "Ti(N(CH3)2)2Cl2(g) → Ti(N(CH3)2)2Cl2*", "its_energy_eV": {"covered": {"rev-vdW-DF2": -0.46, "r²SCAN+rVV10": -0.52, "optB88-vdW": -0.66, "RPBE": 0.48, "range": "1.14 eV, 215% of their mean size (0.20 eV without RPBE)", "signs": "differ, but only by RPBE's"}, "clean": {"rev-vdW-DF2": -2.32, "r²SCAN+rVV10": -2.51, "optB88-vdW": -2.41, "RPBE": -0.43}}, "rise_from_the_clean_face_eV": {"rev-vdW-DF2": 1.86, "r²SCAN+rVV10": 1.98, "optB88-vdW": 1.75, "RPBE": 0.91, "range": "1.07 eV, 66% of their mean size (0.23 eV without RPBE)", "signs": "agree"}, "entrance": {"about": "A rough estimate of what it costs to get through the layer. PET-MAD pressed the molecule through the layer onto the slab and lifted it off in several ways, and DFT relaxed only the highest point of the lowest one or two, with the height of its centre held and springs that keep its bonds from stretching far, which can raise it. A point whose layer then moved by over 0.8 Å is passed over, so the easiest way in may be lower. It lay 2.0 Å from the slab. That is no saddle, it includes any rearranging of the layer, and the factor has no entropy. In rev-vdW-DF2 it takes 1.5 eV/Å to hold it there, so it's on a steep slope, and the top lies elsewhere. The layer moved by up to 0.4 Å in that relaxation, so a point further in may lie higher.", "above_the_free_molecule_eV": {"rev-vdW-DF2": 1.21, "r²SCAN+rVV10": 0.88, "optB88-vdW": 1.31, "RPBE": 4.54, "range": "3.66 eV, 184% of their mean size (0.43 eV without RPBE)", "signs": "agree"}, "°C": [200, 300, 400], "log10_Boltzmann_factor": {"rev-vdW-DF2": [-12.9, -10.7, -9.1], "r²SCAN+rVV10": [-9.4, -7.7, -6.6], "optB88-vdW": [-13.9, -11.5, -9.8], "RPBE": [-48.3, -39.9, -34.0], "range": [38.9, 32.2, 27.4], "range_without_RPBE": [4.5, 3.8, 3.2]}}, "in_rev-vdW-DF2": {"bonded": "it lies clear of the slab", "bonded_on_the_clean_face": "Ti to 4 Al and 1 Ti; N to 1 Al (×2); Cl to 1 Al (×2)", "bonds_to_the_slab_Å": "none, and the nearest contact is 3.45 Å", "own_bonds_Å": {"Ti1–N6": 1.87, "C2–N6": 1.45, "N6–C7": 1.46, "Ti1–N15": 1.88, "C11–N15": 1.46, "N15–C16": 1.45, "Ti1–Cl20": 2.24, "Ti1–Cl21": 2.25}, "bader_charge_e": -0.02, "bader_charges_e": {"Ti1": 1.93, "C2": 0.35, "N6": -1.09, "C7": 0.33, "C11": 0.34, "N15": -1.1, "C16": 0.33, "Cl20": -0.6, "Cl21": -0.62}, "work_function_eV": {"the_layer_alone": 4.65, "with_it": 4.95}, "wavenumbers_cm-1": "20 26 31 34 36 53 71 89 95 106 118 120 124 167 188 195 216 227 266 302 310 311 333 396 458 582 592 938 947 1038 1042 1051 1052 1099 1102 1137 1149 1243 1244 1381 1385 1408 1412 1413 1415 1428 1431 1433 1435 1450 1455 2863 2880 2884 2886 2901 2920 2930 2931 2982 3013 3023 3026", "to_the_nearest_spectators_Å": ["H5–H(l) 2.32", "H18–H(l) 2.37", "H18–H(l) 2.50"], "structure_Å": "Ti1 0.00 0.00 5.46; C2 0.12 3.02 5.04; H3 -0.85 2.87 4.54; H4 -0.03 3.71 5.89; H5 0.81 3.51 4.33; N6 0.66 1.75 5.49; C7 1.96 1.87 6.13; H8 2.33 0.89 6.46; H9 2.71 2.28 5.42; H10 1.91 2.53 7.01; C11 -2.90 0.43 5.20; H12 -3.31 1.41 4.88; H13 -3.65 -0.34 4.94; H14 -2.78 0.44 6.29; N15 -1.63 0.16 4.55; C16 -1.72 0.10 3.10; H17 -0.74 -0.16 2.66; H18 -2.04 1.07 2.68; H19 -2.45 -0.67 2.78; Cl20 -0.31 -0.66 7.58; Cl21 1.47 -1.30 4.35; H(l) 1.20 4.37 2.22; H(l) -1.79 3.34 2.06; H(l) -4.52 0.75 2.49"}, "notes": ["Ti(N(CH3)2)2Cl2* is bound differently on the clean face (Ti to 4 Al and 1 Ti; N to 1 Al (×2); Cl to 1 Al (×2)), so the two faces' values are of unlike states."], "doubts": ["Some of these results are doubtful; see the notes after them."], "notes_on_the_results": {"doubts": ["Ti(N(CH3)2)2Cl2*, with the layer, moves an atom of the slab by about 1.62 Å, so it doesn't simply lie on the face as that was cut.", "In rev-vdW-DF2 1 of 6 starts of Ti(N(CH3)2)2Cl2* didn't stay as they were. The lowest of those bonded to a spectator, or changed or pushed off one, 0.16 eV above the given state."]}, "run_times": ["a search for a fragment's layers with the learned potential PET-MAD (172 atoms): 9,040 s on 16 vCPUs (AMD EPYC).", "anneals by molecular dynamics, and relaxations with a learned potential, and not DFT (124 atoms): 92 s on one shared H100.", "relaxations with a learned potential, and not DFT, 2 runs (124 to 145 atoms): 2 to 3 s each on one shared H100.", "rev-vdW-DF2 relaxation of a slab in our DFT code, 11 runs (124 to 145 atoms): 158 to 661 s each on 16 vCPUs (AMD EPYC, Intel Xeon).", "rev-vdW-DF2 single point on a slab in our DFT code, with a search for lower electronic states, 9 runs (124 to 145 atoms): 22 to 1,343 s each on 16 vCPUs (AMD EPYC, Intel Xeon).", "a search for a fragment's poses with the learned potential PET-MAD (105 atoms): 1,780 s on 16 vCPUs (AMD EPYC).", "a search for a fragment's poses among spectators with the learned potential PET-MAD (145 atoms): 2,433 s on 16 vCPUs (AMD EPYC).", "r²SCAN+rVV10 single point on a slab in our DFT code, with a search for lower electronic states, 5 runs (124 to 145 atoms): 193 to 508 s each on 16 vCPUs (AMD EPYC, Intel Xeon).", "optB88-vdW single point on a slab in our DFT code, with a search for lower electronic states, 4 runs (124 to 145 atoms): 55 to 159 s each on 16 vCPUs (AMD EPYC, Intel Xeon).", "RPBE single point on a slab in our DFT code, with a search for lower electronic states, 4 runs (124 to 145 atoms): 40 to 157 s each on 16 vCPUs (AMD EPYC, Intel Xeon).", "rev-vdW-DF2 force constants of an adsorbate by finite differences in our DFT code, 4 runs (145 atoms): 526 to 1,474 s each on 16 vCPUs (AMD EPYC, Intel Xeon).", "rev-vdW-DF2 relaxation with a molecule's height held in our DFT code, with the learned potential PET-MAD choosing the steps (145 atoms): 1,527 s on 16 vCPUs (Intel Xeon).", "rev-vdW-DF2 single point on a slab in our DFT code, with a search for lower electronic states (145 atoms): 180 s on 32 vCPUs (AMD EPYC).", "optB88-vdW single point on a slab in our DFT code, with a search for lower electronic states (145 atoms): 227 s on 32 vCPUs (AMD EPYC).", "RPBE single point on a slab in our DFT code, with a search for lower electronic states (145 atoms): 367 s on 32 vCPUs (Intel Xeon)."]}